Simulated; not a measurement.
{"formula": "Bi2Ir2O7", "space_group": "Fd-3m", "property": "optical response and colour of a metal", "method": {"name": "r²SCAN", "program": "dft", "known_error": "In our tests on 21 metals, its reflectance near 633 nm missed the measured one by 4 percentage points in the median, but by 19 to 28 in copper, TiN and AuAl₂, and in an earlier test by 38 in VN."}, "notes": ["The spectrum is that of independent particles, without local fields or spin–orbit coupling. The free electrons' damping isn't calculated, but taken as 0.1 eV. The transitions between bands are smeared by 0.1 eV, and their lifetimes, which would smooth peaks and dips, are left out.", "A reflectance is a flat surface's at normal incidence, and the colour is that of its mirror reflection in daylight. They and ε are means over polarisations. The film is free-standing and has that mean ε, and the sunlight is AM1.5G. The sphere is far smaller than the wavelength, and a value for a range is a mean over photon energy. The dip is the lowest clear local minimum from 390 to 750 nm, and its place is only rough.", "The lowest plasmon is taken as the first energy at which ε₁ rises through zero with an ε₂ under 2, or under 5 if that zero is sharp."], "structure": {"origin_choice": 2, "cell": {"a": 10.334}, "sites": [["Bi", "16c", 0, 0, 0], ["Ir", "16d", 0.5, 0.5, 0.5], ["O", "8a", 0.125, 0.125, 0.125], ["O", "48f", 0.4191, 0.125, 0.125]], "relaxed_in": "r²SCAN", "starting_structure": "a calculated one from the Materials Project"}, "values": {"unscreened_plasma_energy_of_free_electrons_eV": 2.72, "lowest_plasmon_eV": null, "interband_onset_eV": null, "reflectance_percent": {"450 nm": 22, "550 nm": 13, "633 nm": 9, "650 nm": 11}, "permittivity_at_633_nm": {"ε1": 2.1, "ε2": 1.7}, "dip_in_reflectance": {"wavelength_nm": 620, "reflectance_percent": 8}, "interband_ε2": {"0.5 eV": 12, "0.75 eV": 11, "1 eV": 7.0, "1.25 eV": 5.3, "1.5 eV": 5.6, "2 eV": 1.4, "3 eV": 2.3, "5 eV": 8.8}, "colour_CIELAB": {"L*": 43, "a*": -1, "b*": -19, "C*": 19}, "sunlight_absorbed_by_an_opaque_piece_percent": 70, "daylight_through_a_10_nm_film_percent": 87, "absorption_of_a_small_sphere_in_water_um2_per_um3": {"400 to 700 nm": 5.7, "700 to 1350 nm": 18}, "mean_interband_ε2_from_800_to_2500_nm": 7.6}, "ground_state": {"method": "r²SCAN", "program": "dft", "energy_above_hull_meV_per_atom": 0, "magnetic_order": "none"}, "notes_on_the_results": {"notes": ["The DFT code found the electrons' ground state again for the spectrum, with its own PAW datasets, at the structure that an earlier build had relaxed. The spectrum's ε₁ includes, at each photon energy, the part from the empty bands above those that are summed, and from the atoms' cores where their datasets allow that.", "The mean ε₁ first rises through zero at 1.24 eV, but with an ε₂ of 5.6 that is too damped to count as a plasmon. The mean ε has no plasmon up to 24 eV.", "Up to 8 eV, the mean ε₂ of the transitions between bands has local peaks of 8.3 at 3.9 eV, 8.7 at 4.9 eV and 9.2 at 5.6 eV. It is already over 1 at 0.3 eV, the lowest energy that is looked at, so no onset is given. But it falls under 1 higher up. Counting only energies below 5 eV, it stays there longest from 2.12 eV, and that stretch ends at 2.69 eV.", "Between 0.5 and 5 eV, a small sphere of it in water absorbs with its most prominent peak at 1.68 eV, where its cross-section for each volume is 22 μm² per μm³ and ε is 0.55 + 4.1i. By 5 eV that cross-section has risen further, to 32. The sphere's plasmon needs ε₁ near −3.5 and a small ε₂."]}, "run_times": {"this_property": ["r²SCAN single point with independent-particle optics (22 atoms, 6×6×6 k-mesh, 110 empty bands, k·p interpolation between the k-points): 43 s on 16 vCPUs (Intel Xeon)."]}}